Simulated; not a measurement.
{"formula": "LaNiCuGa2", "space_group": "P4/nmm", "property": "optical response and colour of a metal", "method": {"name": "r²SCAN", "program": "dft", "known_error": "In our tests on 21 metals, its reflectance near 633 nm missed the measured one by 4 percentage points in the median, but by 19 to 28 in copper, TiN and AuAl₂, and in an earlier test by 38 in VN."}, "notes": ["The spectrum is that of independent particles, without local fields or spin–orbit coupling. The free electrons' damping isn't calculated, but taken as 0.1 eV. The transitions between bands are smeared by 0.1 eV, and their lifetimes, which would smooth peaks and dips, are left out.", "A reflectance is a flat surface's at normal incidence, and the colour is that of its mirror reflection in daylight. They and ε are means over polarisations. The film is free-standing and has that mean ε, and the sunlight is AM1.5G. The sphere is far smaller than the wavelength, and a value for a range is a mean over photon energy. The dip is the lowest clear local minimum from 390 to 750 nm, and its place is only rough.", "r²SCAN puts the filled d bands of Cu too high, so any transitions from them begin too low, in a true metal by some tenths of an eV. r²SCAN misplaces the f levels of La, so the transitions from or to them are unreliable.", "The lowest plasmon is taken as the first energy at which ε₁ rises through zero with an ε₂ under 2, or under 5 if that zero is sharp. The strongest peak of energy loss can lie far higher. Over 8 eV ε₁ often grazes zero, so the plasmon can be many eV wide, and another zero could have counted. Its energy hasn't been tested against measurement."], "values": {"unscreened_plasma_energy_of_free_electrons_eV": 4.56, "least_unscreened_plasma_energy_over_polarisations_eV": 3.45, "polarisation_of_plasmon_and_onset": "across c", "lowest_plasmon_eV": 13.25, "interband_onset_eV": null, "reflectance_percent": {"450 nm": 49, "550 nm": 52, "633 nm": 59, "650 nm": 60}, "permittivity_at_633_nm": {"ε1": -6.6, "ε2": 13}, "dip_in_reflectance": {"wavelength_nm": 490, "reflectance_percent": 46}, "interband_ε2": {"0.5 eV": 73, "0.75 eV": 47, "1 eV": 35, "1.25 eV": 24, "1.5 eV": 20, "2 eV": 12, "3 eV": 9.9, "5 eV": 8.4}, "plasmonic_quality_−ε1/ε2_at_633_nm": 0.5, "colour_CIELAB": {"L*": 77, "a*": 6, "b*": 5, "C*": 8}, "sunlight_absorbed_by_an_opaque_piece_percent": 37, "daylight_through_a_10_nm_film_percent": 36, "width_of_hyperbolic_range_eV": 0.0, "absorption_of_a_small_sphere_in_water_um2_per_um3": {"400 to 700 nm": 22, "700 to 1350 nm": 5.3}, "mean_interband_ε2_from_800_to_2500_nm": 37}, "structure": {"origin_choice": 2, "cell": {"a": 4.282, "c": 9.727}, "sites": [["La", "2c", 0.25, 0.25, 0.2506], ["Ni", "2c", 0.25, 0.25, 0.6244], ["Cu", "2a", 0.75, 0.25, 0], ["Ga", "2b", 0.75, 0.25, 0.5], ["Ga", "2c", 0.25, 0.25, 0.8703]], "relaxed_in": "r²SCAN", "starting_structure": "a calculated one from the Open Quantum Materials Database"}, "ground_state": {"method": "r²SCAN", "program": "dft", "energy_above_hull_meV_per_atom": 17, "magnetic_order": "none"}, "notes_on_the_results": {"notes": ["The free electrons' plasma energy is 4.56 eV (5.0 across c and 3.4 along c). The plasmon is given for light polarised across c, where the crystal conducts best. That polarisation's ε₁ first rises through zero at 3.53 eV, but with an ε₂ of 6.6 that is too damped to count as a plasmon. The lowest zero that is sharp, or has little loss, is the plasmon at 13.25 eV.", "Up to 8 eV, the mean ε₂ of the transitions between bands has a local peak of 9.6 at 4.4 eV. For light polarised across c, the ε₂ of the transitions between bands is already over 1 at 0.3 eV, the lowest energy that is looked at, so no onset is given. A clear window, in which it stays under 1 just above the plasmon, is looked for only where the plasmon lies under 5 eV.", "At 633 nm, depending on the polarisation, it reflects 58% across c and 62% along c, a contrast of 5 points by the unrounded values.", "Between 0.5 and 5 eV, a small sphere of it in water absorbs with its most prominent peak at 3.36 eV, where its cross-section for each volume is 46 μm² per μm³ and ε is −1.5 + 6.5i. By 5 eV that cross-section has risen further, to 61. The sphere's plasmon needs ε₁ near −3.5 and a small ε₂.", "From 3.54 eV to 3.99 eV, ε₁ is negative for one polarisation and positive for another, and that is the widest of several such stretches. But to count as hyperbolic it has to be larger in size than ε₂ in both, and no such range is 0.05 eV wide. Within that stretch it comes nearest at 3.62 eV, where ε is 0.34 + 6.7i across c and −0.44 + 8.0i along c."]}, "run_times": {"this_property": ["r²SCAN single point with independent-particle optics (10 atoms, 300 k-points, 75-point k-mesh for the optics, 165 bands, k·p interpolation between the k-points): 95 s on 4 vCPUs (AMD EPYC)."]}}